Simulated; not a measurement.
{"formula": "La3RhNTe", "space_group": "P2_1/m", "property": "plasma frequency and Fermi velocity", "method": {"name": "r²SCAN+rVV10", "program": "The DFT code and BoltzTraP2 26.3.1", "known_error": "In our tests on 28 metals, its plasma frequencies missed the measured ones by 13% in the median and were mostly too high, most of all in the magnets Fe and FeSn, at 1.7 and 2.6 times the measured."}, "notes": ["BoltzTraP2 interpolated the bands from 162 irreducible k-points. The sums over the Fermi surface are at 300 K, without spin–orbit coupling. The plasma frequency is Drude's, unscreened. All electrons are taken to have one mean free path λ, which isn't calculated. Correlations that make electrons heavier are left out."], "values": {"plasma_frequency_eV": 2.15, "rms_fermi_velocity_1e5_m_per_s": 3.24, "resistivity_times_mean_free_path_1e-16_ohm_m2": 37.5, "lowest_plasma_frequency_eV": 1.32, "highest_plasma_frequency_eV": 2.66, "resistivity_times_mean_free_path_along_best_axis_1e-16_ohm_m2": 26.1, "resistivity_times_mean_free_path_along_worst_axis_1e-16_ohm_m2": 75.8}, "structure": {"cell": {"a": 9.191, "b": 4.201, "c": 9.584, "beta": 103.99}, "sites": [["La", "2e", 0.0668, 0.25, 0.3546], ["La", "2e", 0.3346, 0.25, 0.9796], ["La", "2e", 0.6237, 0.25, 0.345], ["Rh", "2e", 0.1522, 0.25, 0.6424], ["N", "2e", 0.5854, 0.25, 0.1047], ["Te", "2e", 0.6798, 0.25, 0.7251]], "relaxed_in": "r²SCAN+rVV10", "starting_structure": "a calculated one from the Alexandria database"}, "ground_state": {"method": "r²SCAN+rVV10", "program": "dft", "energy_above_hull_meV_per_atom": 112, "magnetic_order": "none"}, "notes_on_the_results": {"notes": ["The plasma frequency is 2.66 eV along b, 2.25 at 2° from the normal to the bc plane and 1.32 at 2° from c, with a root mean square of 2.15. On their own k-mesh, these sums have 0.50 states per eV and atom at the Fermi level.", "The resistivity times λ is 26.1 × 10⁻¹⁶ Ω m² along b, 35.2 at 3° from the normal to the bc plane and 75.8 at 3° from c, with a harmonic mean of 37.5."]}, "run_times": {"this_property": ["r²SCAN+rVV10 single point with band energies, 3 runs (12 atoms, 144 k-points): from 19 s (bands at 64 k-points) to 32 s (bands at 320 k-points) on 16 vCPUs (AMD EPYC), summing to 72 s.", "BoltzTraP2, band interpolation and Boltzmann transport, 2 runs (12 atoms, 3 bands): 2 s (64 irreducible k-points) and 2 s (162 irreducible k-points) on 4 vCPUs (AMD EPYC).", "Together these used 19 vCPU-minutes."]}}